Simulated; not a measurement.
{"series": "dissociative adsorption, as the crystal changes (reaction: AsH₂C(CH₃)₃(g) → AsHC(CH₃)₃* + H*; face: (001)-β2(2×4); cover of the other sites: none; at the two atoms of one dimer (bare As and bare As))", "what_changes": "the crystal", "about": "These values are gathered from the members' own records, and the series may have further members that aren't given here. A pair of members is compared in the methods that have both. The methods disagree on it if two put it in opposite orders, each by more than any stated margin, and it's otherwise too close to tell if one is within that margin. Signs are counted likewise. A percentage is null where the mean size is within the margin. Agreement between methods doesn't show that they're right.", "quantities": [{"quantity": "the barrier from the lowest earlier minimum on the surface to the saddle, in eV", "methods_and_checks": ["Plane-wave PAW DFT on slabs in the DFT code, with no zero-point terms. A learned potential proposed the structures, r²SCAN+rVV10 converged them, and any other method is a single point on those. This sort of step missed our check against measurements. Against 3 measured activation energies of hydrides' and HCl's sticking on Si(001) and Ge(001), with zero-point terms added and the lowest of our mechanisms for each, r²SCAN+rVV10 was off by 0.33 eV on average (98% of their mean size), and too low in each. On the same structures the error was 0.26 eV (77%) in HSE06-D3(BJ), 0.21 eV (62%) in rev-vdW-DF2, 0.19 eV (57%) in RPBE. An apparent activation energy of sticking is only a rough measure of the saddle's energy from the gas. RPBE has no dispersion term, so can put a state that dispersion binds, as it does a large adsorbed molecule, far too high. The methods' agreement is therefore also counted without it."], "members": [{"member": "GaAs", "note": "Its own record lists a doubt. ", "r²SCAN+rVV10": 1.47, "HSE06-D3(BJ)": 1.55, "rev-vdW-DF2": 1.27, "RPBE": 1.17, "ωB97M-V": 1.8}, {"member": "InAs", "note": "Its own record lists a doubt. ", "r²SCAN+rVV10": 1.27, "HSE06-D3(BJ)": 1.35, "rev-vdW-DF2": 1.09, "RPBE": 1.08}], "agreement": {"margin": 0.03, "all methods but RPBE": {"on_each_member's_sign": {"agree": 2, "disagree": 0}, "on_each_pair's_order": {"agree": 1, "disagree": 0}}, "all methods": {"on_each_member's_sign": {"agree": 2, "disagree": 0}, "on_each_pair's_order": {"agree": 1, "disagree": 0}}, "HSE06-D3(BJ) against r²SCAN+rVV10": {"on_each_member's_sign": {"agree": 2, "disagree": 0}, "on_each_pair's_order": {"agree": 1, "disagree": 0}, "mean_difference": 0.08, "mean_absolute_difference_as_percent_of_the_mean_size": 5.8, "mean_absolute_difference_in_changes_between_members_as_percent_of_their_mean_size": 0.0}, "rev-vdW-DF2 against r²SCAN+rVV10": {"on_each_member's_sign": {"agree": 2, "disagree": 0}, "on_each_pair's_order": {"agree": 1, "disagree": 0}, "mean_difference": -0.19, "mean_absolute_difference_as_percent_of_the_mean_size": 13.9, "mean_absolute_difference_in_changes_between_members_as_percent_of_their_mean_size": 10.0}, "RPBE against r²SCAN+rVV10": {"on_each_member's_sign": {"agree": 2, "disagree": 0}, "on_each_pair's_order": {"agree": 1, "disagree": 0}, "mean_difference": -0.245, "mean_absolute_difference_as_percent_of_the_mean_size": 17.9, "mean_absolute_difference_in_changes_between_members_as_percent_of_their_mean_size": 55.0}}}, {"quantity": "the largest rise on the whole way from the reactants to the products, any desorption included, in eV", "methods_and_checks": ["Plane-wave PAW DFT on slabs in the DFT code, with no zero-point terms. A learned potential proposed the structures, r²SCAN+rVV10 converged them, and any other method is a single point on those. This sort of step missed our check against measurements. Against 3 measured activation energies of hydrides' and HCl's sticking on Si(001) and Ge(001), with zero-point terms added and the lowest of our mechanisms for each, r²SCAN+rVV10 was off by 0.33 eV on average (98% of their mean size), and too low in each. On the same structures the error was 0.26 eV (77%) in HSE06-D3(BJ), 0.21 eV (62%) in rev-vdW-DF2, 0.19 eV (57%) in RPBE. An apparent activation energy of sticking is only a rough measure of the saddle's energy from the gas. RPBE has no dispersion term, so can put a state that dispersion binds, as it does a large adsorbed molecule, far too high. The methods' agreement is therefore also counted without it."], "members": [{"member": "GaAs", "note": "Its own record lists a doubt. ", "r²SCAN+rVV10": 1.47, "HSE06-D3(BJ)": 1.55, "rev-vdW-DF2": 1.27, "RPBE": 1.17, "ωB97M-V": 1.8}, {"member": "InAs", "note": "Its own record lists a doubt. ", "r²SCAN+rVV10": 1.27, "HSE06-D3(BJ)": 1.35, "rev-vdW-DF2": 1.09, "RPBE": 1.08}], "agreement": {"margin": 0.03, "all methods but RPBE": {"on_each_member's_sign": {"agree": 2, "disagree": 0}, "on_each_pair's_order": {"agree": 1, "disagree": 0}}, "all methods": {"on_each_member's_sign": {"agree": 2, "disagree": 0}, "on_each_pair's_order": {"agree": 1, "disagree": 0}}, "HSE06-D3(BJ) against r²SCAN+rVV10": {"on_each_member's_sign": {"agree": 2, "disagree": 0}, "on_each_pair's_order": {"agree": 1, "disagree": 0}, "mean_difference": 0.08, "mean_absolute_difference_as_percent_of_the_mean_size": 5.8, "mean_absolute_difference_in_changes_between_members_as_percent_of_their_mean_size": 0.0}, "rev-vdW-DF2 against r²SCAN+rVV10": {"on_each_member's_sign": {"agree": 2, "disagree": 0}, "on_each_pair's_order": {"agree": 1, "disagree": 0}, "mean_difference": -0.19, "mean_absolute_difference_as_percent_of_the_mean_size": 13.9, "mean_absolute_difference_in_changes_between_members_as_percent_of_their_mean_size": 10.0}, "RPBE against r²SCAN+rVV10": {"on_each_member's_sign": {"agree": 2, "disagree": 0}, "on_each_pair's_order": {"agree": 1, "disagree": 0}, "mean_difference": -0.245, "mean_absolute_difference_as_percent_of_the_mean_size": 17.9, "mean_absolute_difference_in_changes_between_members_as_percent_of_their_mean_size": 55.0}}}, {"quantity": "the saddle's energy from the gas, in eV", "methods_and_checks": ["Plane-wave PAW DFT on slabs in the DFT code, with no zero-point terms. A learned potential proposed the structures, r²SCAN+rVV10 converged them, and any other method is a single point on those. This sort of step missed our check against measurements. Against 3 measured activation energies of hydrides' and HCl's sticking on Si(001) and Ge(001), with zero-point terms added and the lowest of our mechanisms for each, r²SCAN+rVV10 was off by 0.33 eV on average (98% of their mean size), and too low in each. On the same structures the error was 0.26 eV (77%) in HSE06-D3(BJ), 0.21 eV (62%) in rev-vdW-DF2, 0.19 eV (57%) in RPBE. An apparent activation energy of sticking is only a rough measure of the saddle's energy from the gas. RPBE has no dispersion term, so can put a state that dispersion binds, as it does a large adsorbed molecule, far too high. The methods' agreement is therefore also counted without it."], "members": [{"member": "GaAs", "note": "Its own record lists a doubt. ", "r²SCAN+rVV10": 0.32, "HSE06-D3(BJ)": 0.12, "rev-vdW-DF2": 0.34, "RPBE": 1.1, "ωB97M-V": 0.58}, {"member": "InAs", "note": "Its own record lists a doubt. ", "r²SCAN+rVV10": 0.25, "HSE06-D3(BJ)": 0.07, "rev-vdW-DF2": 0.27, "RPBE": 1.06}], "agreement": {"margin": 0.03, "all methods but RPBE": {"on_each_member's_sign": {"agree": 2, "disagree": 0}, "on_each_pair's_order": {"agree": 1, "disagree": 0}}, "all methods": {"on_each_member's_sign": {"agree": 2, "disagree": 0}, "on_each_pair's_order": {"agree": 1, "disagree": 0}}, "HSE06-D3(BJ) against r²SCAN+rVV10": {"on_each_member's_sign": {"agree": 2, "disagree": 0}, "on_each_pair's_order": {"agree": 1, "disagree": 0}, "mean_difference": -0.19, "mean_absolute_difference_as_percent_of_the_mean_size": 66.7, "mean_absolute_difference_in_changes_between_members_as_percent_of_their_mean_size": 28.6}, "rev-vdW-DF2 against r²SCAN+rVV10": {"on_each_member's_sign": {"agree": 2, "disagree": 0}, "on_each_pair's_order": {"agree": 1, "disagree": 0}, "mean_difference": 0.02, "mean_absolute_difference_as_percent_of_the_mean_size": 7.0, "mean_absolute_difference_in_changes_between_members_as_percent_of_their_mean_size": 0.0}, "RPBE against r²SCAN+rVV10": {"on_each_member's_sign": {"agree": 2, "disagree": 0}, "on_each_pair's_order": {"agree": 1, "disagree": 0}, "mean_difference": 0.795, "mean_absolute_difference_as_percent_of_the_mean_size": 278.9, "mean_absolute_difference_in_changes_between_members_as_percent_of_their_mean_size": 42.9}}}, {"quantity": "the adsorption energy, in eV", "methods_and_checks": ["Plane-wave PAW DFT on slabs in the DFT code, with no zero-point terms. A learned potential proposed the structures, r²SCAN+rVV10 converged them, and any other method is a single point on those. This sort of step missed our check against measurements. Against 3 measured activation energies of hydrides' and HCl's sticking on Si(001) and Ge(001), with zero-point terms added and the lowest of our mechanisms for each, r²SCAN+rVV10 was off by 0.33 eV on average (98% of their mean size), and too low in each. On the same structures the error was 0.26 eV (77%) in HSE06-D3(BJ), 0.21 eV (62%) in rev-vdW-DF2, 0.19 eV (57%) in RPBE. An apparent activation energy of sticking is only a rough measure of the saddle's energy from the gas. RPBE has no dispersion term, so can put a state that dispersion binds, as it does a large adsorbed molecule, far too high. The methods' agreement is therefore also counted without it."], "members": [{"member": "GaAs", "note": "Its own record lists a doubt. ", "r²SCAN+rVV10": -1.15, "HSE06-D3(BJ)": -1.43, "rev-vdW-DF2": -0.93, "RPBE": -0.07, "ωB97M-V": -1.2}, {"member": "InAs", "note": "Its own record lists a doubt. ", "r²SCAN+rVV10": -1.02, "HSE06-D3(BJ)": -1.28, "rev-vdW-DF2": -0.82, "RPBE": -0.02}], "agreement": {"margin": 0.03, "all methods but RPBE": {"on_each_member's_sign": {"agree": 2, "disagree": 0}, "on_each_pair's_order": {"agree": 1, "disagree": 0}}, "all methods": {"on_each_member's_sign": {"agree": 1, "disagree": 0, "too_close_to_tell": 1}, "on_each_pair's_order": {"agree": 1, "disagree": 0}}, "HSE06-D3(BJ) against r²SCAN+rVV10": {"on_each_member's_sign": {"agree": 2, "disagree": 0}, "on_each_pair's_order": {"agree": 1, "disagree": 0}, "mean_difference": -0.27, "mean_absolute_difference_as_percent_of_the_mean_size": 24.9, "mean_absolute_difference_in_changes_between_members_as_percent_of_their_mean_size": 15.4}, "rev-vdW-DF2 against r²SCAN+rVV10": {"on_each_member's_sign": {"agree": 2, "disagree": 0}, "on_each_pair's_order": {"agree": 1, "disagree": 0}, "mean_difference": 0.21, "mean_absolute_difference_as_percent_of_the_mean_size": 19.4, "mean_absolute_difference_in_changes_between_members_as_percent_of_their_mean_size": 15.4}, "RPBE against r²SCAN+rVV10": {"on_each_member's_sign": {"agree": 1, "disagree": 0, "too_close_to_tell": 1}, "on_each_pair's_order": {"agree": 1, "disagree": 0}, "mean_difference": 1.04, "mean_absolute_difference_as_percent_of_the_mean_size": 95.9, "mean_absolute_difference_in_changes_between_members_as_percent_of_their_mean_size": 61.5}}}, {"quantity": "the reaction energy, in eV", "methods_and_checks": ["Plane-wave PAW DFT on slabs in the DFT code, with no zero-point terms. A learned potential proposed the structures, r²SCAN+rVV10 converged them, and any other method is a single point on those. This sort of step missed our check against measurements. Against 3 measured activation energies of hydrides' and HCl's sticking on Si(001) and Ge(001), with zero-point terms added and the lowest of our mechanisms for each, r²SCAN+rVV10 was off by 0.33 eV on average (98% of their mean size), and too low in each. On the same structures the error was 0.26 eV (77%) in HSE06-D3(BJ), 0.21 eV (62%) in rev-vdW-DF2, 0.19 eV (57%) in RPBE. An apparent activation energy of sticking is only a rough measure of the saddle's energy from the gas. RPBE has no dispersion term, so can put a state that dispersion binds, as it does a large adsorbed molecule, far too high. The methods' agreement is therefore also counted without it."], "members": [{"member": "GaAs", "note": "Its own record lists a doubt. ", "r²SCAN+rVV10": -0.8, "HSE06-D3(BJ)": -1.07, "rev-vdW-DF2": -0.63, "RPBE": 0.25, "ωB97M-V": -0.91}, {"member": "InAs", "note": "Its own record lists a doubt. ", "r²SCAN+rVV10": -0.98, "HSE06-D3(BJ)": -1.26, "rev-vdW-DF2": -0.79, "RPBE": 0.07}], "agreement": {"margin": 0.03, "all methods but RPBE": {"on_each_member's_sign": {"agree": 2, "disagree": 0}, "on_each_pair's_order": {"agree": 1, "disagree": 0}}, "all methods": {"on_each_member's_sign": {"agree": 0, "disagree": 2}, "on_each_pair's_order": {"agree": 1, "disagree": 0}}, "HSE06-D3(BJ) against r²SCAN+rVV10": {"on_each_member's_sign": {"agree": 2, "disagree": 0}, "on_each_pair's_order": {"agree": 1, "disagree": 0}, "mean_difference": -0.275, "mean_absolute_difference_as_percent_of_the_mean_size": 30.9, "mean_absolute_difference_in_changes_between_members_as_percent_of_their_mean_size": 5.6}, "rev-vdW-DF2 against r²SCAN+rVV10": {"on_each_member's_sign": {"agree": 2, "disagree": 0}, "on_each_pair's_order": {"agree": 1, "disagree": 0}, "mean_difference": 0.18, "mean_absolute_difference_as_percent_of_the_mean_size": 20.2, "mean_absolute_difference_in_changes_between_members_as_percent_of_their_mean_size": 11.1}, "RPBE against r²SCAN+rVV10": {"on_each_member's_sign": {"agree": 0, "disagree": 2}, "on_each_pair's_order": {"agree": 1, "disagree": 0}, "mean_difference": 1.05, "mean_absolute_difference_as_percent_of_the_mean_size": 118.0, "mean_absolute_difference_in_changes_between_members_as_percent_of_their_mean_size": 0.0}}}]}